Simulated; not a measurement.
{"formula": "RbBaMnO4", "space_group": "Pnma", "property": "surface energy and band edges", "of": {"face": "(1 0 1)", "termination": "2 O, with Rb at 0.17 Å beneath it as cut"}, "method": {"name": "r²SCAN+U (U = 1.7 eV on Mn) on a slab, with HSE06 for the band edges that are marked so", "program": "dft", "known_error": "Magnets with a gap are untested, and on ten faces of other crystals ionisation energies were on average 0.8 eV too low in r²SCAN and 0.4 eV off in HSE06, and up to 1.7 and 1.1 too low. No slab in those tests had a U."}, "notes": ["The slab was started in the crystal's magnetic order, and no other was tried at the face.", "The band edges are the crystal's own, and leave out the face's states in the gap.", "The moments are sizes, for each element's outermost atoms, however deep those lie. Each is within a sphere whose radius is about 0.4 of its atom's shortest bond, so a change in that bond at the face changes the value by that alone.", "The cut breaks 21.0 Rb–O (3.17 to 3.26 Å) and 7.9 Ba–O (2.72 to 2.86 Å) bonds per nm², for the two new faces together.", "In the slab's middle, the orbitals that have a U started from the crystal's own filling. Near its faces they went on from a thinner slab's, which had started from that too. The free atoms were slightly shaken. The outer ions' other fillings weren't searched, and one may lie lower.", "The slab is bare and stoichiometric. A learned potential (PET-OMat) chose its cut and starting positions, from which r²SCAN+U relaxed it, with its middle held. A reconstruction may have been missed.", "The remaining notes are on the crystal's structure and ground state.", "In our tests on oxides, the gap in r²SCAN with a U missed measured ones by 0.5 eV on average, and was about as often too wide as too narrow.", "r²SCAN+U can choose the wrong magnetic order, or give one to a crystal that really has none."], "caution": "Some of these results are doubtful; see the notes after them.", "values": {"surface_energy_J_per_m2": 0.49, "ionisation_energy_eV": 4.44, "electron_affinity_eV": 2.35, "ionisation_energy_hse06_eV": 5.43, "electron_affinity_hse06_eV": 1.93, "gap_at_face_eV": 1.2, "filled_surface_states_above_valence_top_eV": 0.6, "empty_surface_states_below_conduction_bottom_eV": 0.29, "tensile_surface_stress_averaged_over_directions_N_per_m": 0.4, "outer_atoms_move_out_from_slab_middle_A": {"O": {"least": -0.22, "greatest": -0.07}}, "moment_within_spheres_of_topmost_atoms_μB": {"Mn": 1.52}, "their_moment_within_spheres_in_the_crystal_μB": {"Mn": 1.53}}, "structure": {"cell": {"a": 7.905, "b": 5.876, "c": 10.315}, "sites": [["Rb", "4c", 0.1547, 0.25, 0.0852], ["Ba", "4c", 0.4939, 0.25, 0.8075], ["Mn", "4c", 0.2303, 0.25, 0.4165], ["O", "4c", 0.0171, 0.25, 0.4204], ["O", "4c", 0.303, 0.25, 0.5714], ["O", "8d", 0.2039, 0.5122, 0.8392]], "relaxed_in": "r²SCAN+U (U = 1.7 eV on Mn)", "starting_structure": "a calculated one from the Materials Project", "slab": {"atoms": 84, "thickness_A": 18.8, "surface_cell": {"a": 5.88, "b": 13.0, "gamma": 90.0}}}, "ground_state": {"method": "r²SCAN+U", "program": "dft", "energy_above_hull_meV_per_atom": 0, "magnetic_order": "ferromagnetic", "kind_of_order_is_decided_in_this_method": false}, "notes_on_the_results": {"notes": ["In HSE06 the crystal and the slab may have their open shells in different states, so its band edges are less sure.", "The remaining notes are on the crystal's structure and ground state.", "The magnetic order is undecided, since the lowest states are too close to rank with confidence.", "The gap depends on the order: in r²SCAN+U and on the same k-points, another state, with opposed spins and no net moment, has a gap that is 0.11 eV wider."]}, "run_times": {"this_property": ["The learned potential PET-OMat, first guess at the structure, which DFT may not use (28 atoms): 11 s on 4 vCPUs (Intel Xeon).", "The learned potential PET-OMat, screening and relaxations of candidate slabs, 4 runs: from 1.8 min (at most 96 atoms, 1 face) to 9.5 min (at most 96 atoms, 11 faces) on 16 vCPUs (AMD EPYC), summing to 19 min.", "r²SCAN+U relaxation in a fixed cell, 9 runs (spin-polarised): from 72 s (28 atoms, 9 k-points, cell with vacuum, 6 steps) to 16 min (168 atoms, 4 k-points, cell with vacuum, 6 steps) on 16 vCPUs (Intel Xeon), summing to 40 min.", "r²SCAN+U single point, 12 runs (spin-polarised): from 19 s (28 atoms, 36 k-points) to 7.3 min (168 atoms, 4 k-points, cell with vacuum) on 16 vCPUs (Intel Xeon), summing to 23 min.", "r²SCAN+U single point with band energies, 3 runs (spin-polarised, cell with vacuum): from 5.0 min (56 atoms, 12 k-points, bands at 29 k-points) to 26 min (168 atoms, 4 k-points, bands at 14 k-points) on 16 vCPUs (Intel Xeon), summing to 44 min.", "r²SCAN+U single point with band energies (28 atoms, 18 k-points, bands at 1 k-point, spin-polarised): 50 s on 4 vCPUs (Intel Xeon).", "HSE06 single point with band energies (28 atoms, 18 k-points, bands at 3 k-points, spin-polarised): 80 s on 16 vCPUs (Intel Xeon).", "HSE06 single point (112 atoms, 2 k-points, spin-polarised, cell with vacuum): 2.5 h on 32 vCPUs (Intel Xeon).", "HSE06 single point, 2 runs (spin-polarised, cell with vacuum): 22 min (28 atoms, 6 k-points) and 97 min (56 atoms, 3 k-points) on 16 vCPUs (Intel Xeon).", "Together these used 147 vCPU-hours.", "These runs were for 3 cuts of its faces together."]}}